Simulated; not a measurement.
{"formula": "Y4Bi2N", "space_group": "I4/mmm", "property": "orbital make-up of the electronic states", "method": {"name": "r²SCAN+rVV10, with Löwdin's projections of the states", "program": "our DFT code", "known_error": "In our tests on 61 crystals, our DFT code and VASP agreed within 0.05 eV on a centre and 1 point on a share nine times in ten, but another choice of orbitals often changes a share by 10 to 60% of itself, and typically moves a centre by 0.1 eV, or by 0.3 for an early metal's d and 0.7 for a metal's p."}, "notes": ["Our DFT code projects the states on free atoms' orbitals, made orthogonal by Löwdin's method, and our own script averages over energy, so counts and shares are approximate.", "A shell's centre is the mean energy of the middle 80% of its filled states, over all its element's atoms, and its marks are the means around their 10% and 90% points. Its count includes its share of the bonds, so a formally empty shell has one too.", "What a shell has below the lowest energy that is counted, as in the 2s bands of N, O and F, is left out, so its count can be short.", "Energies are from the Fermi level, and states are counted down to −12 eV, or −17 for Bi 6s. A shell may have gaps between its marks, so its centre is a mean and needn't be a level. Weight in a distant band can pull a mark far out, and the centre too.", "Densities of states are of both spins, and are converged to about 5%, except beside narrow peaks and in dips. Those at the Fermi level are averaged over about 0.1 eV, so beside a steep edge they take in its tail.", "The rest of the states lies in shells that aren't named, such as most elements' outer s, or in no orbital, as between the atoms. Most metals' empty p shells aren't projected on, so their neighbours' counts and shares take in part of that weight.", "The d shell of Y is wide enough to take in part of the neighbours' states, so its weight in the filled states and at the Fermi level can be too high.", "These states are calculated without spin–orbit coupling, which would split Bi 6p."], "caution": "The crystal's structure or ground state is in some doubt; see the notes after the results.", "structure": {"cell": {"a": 4.664, "c": 16.217}, "sites": [["Y", "4c", 0, 0.5, 0], ["Y", "4e", 0, 0, 0.1603], ["Bi", "4e", 0, 0, 0.3554], ["N", "2a", 0, 0, 0]], "relaxed_in": "r²SCAN+rVV10", "starting_structure": "a calculated one from the Alexandria database"}, "values": {"filled_shells": {"Y 4d": {"electrons_per_atom": 2.0, "centre_eV": -2.61, "lower_mark_eV": -6.5, "upper_mark_eV": -0.2}, "Bi 6s": {"electrons_per_atom": 1.6, "centre_eV": -11.74, "lower_mark_eV": -12.0, "upper_mark_eV": -11.2}, "Bi 6p": {"electrons_per_atom": 3.8, "centre_eV": -3.32, "lower_mark_eV": -4.7, "upper_mark_eV": -2.5}, "N 2p": {"electrons_per_atom": 4.1, "centre_eV": -4.1, "lower_mark_eV": -5.2, "upper_mark_eV": -3.0}}, "states_at_the_fermi_level_per_eV_per_atom": 0.71, "mean_states_per_eV_per_atom_in_ranges_from_the_fermi_level": {"−1.5 to 0 eV": 0.29, "−0.3 to 0 eV": 0.58, "0 to 0.3 eV": 0.71, "0 to 1.5 eV": 0.81}, "shares_at_the_fermi_level_percent": {"Y 4d": 88, "Bi 6p": 4, "N 2p": 2, "the rest": 6}, "states_at_the_fermi_level_per_eV_per_atom_of_its_element": {"Y 4d": 1.09, "Bi 6s": 0.012, "Bi 6p": 0.11, "N 2p": 0.087}}, "ground_state": {"method": "r²SCAN+rVV10", "program": "our DFT code", "energy_above_hull_meV_per_atom": 103, "magnetic_order": "ferromagnetic", "kind_of_order_is_decided_in_this_method": false}, "notes_on_the_results": {"notes": ["Within 1.5 eV of the Fermi level the density of states, per eV and atom and averaged over about 0.1 eV, is highest (1.10) at +1.45 eV. Within 1.5 eV of the Fermi level it is lowest (0.008) at −1.25 eV.", "The remaining notes are on the crystal's structure and ground state.", "The magnetic order is undecided, since the lowest states are too close to rank with confidence. DFT often gives a metal weak moments that the real one lacks, so this one's may not be real."]}, "run_times": {"this_property": ["Our DFT code, r²SCAN+rVV10 single point with density of states (7 atoms, 8×8×8 k-mesh, 15×15×15 k-mesh for the density of states, spin-polarised): 47 s on 16 vCPUs (AMD EPYC)."]}}